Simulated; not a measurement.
{"formula": "TiRhSb", "space_group": "F-43m", "property": "piezoelectric response", "method": {"name": "r²SCAN, from the Berry phases and stresses of strained cells, the Born charges and the vibrations at Γ, at 0 K", "program": "dft", "known_error": "In our tests of r²SCAN on three crystals like wurtzite, d₃₃ was 2 to 20% from the measured one, and a soft crystal's coefficients, or those whose electrons' and atoms' parts largely cancel, can be much further off."}, "notes": ["The coefficients are the independent ones of one domain, in Voigt's notation, with x along a and y in the plane of a and b. e is for a held strain, and d for a free crystal.", "The values leave out spin–orbit coupling."], "caution": "The crystal's structure or ground state is in some doubt; see the notes after the results.", "values": {"largest_longitudinal_e_C_per_m2": 1.05, "largest_longitudinal_d_pC_per_N": 8.0, "largest_shear_d_pC_per_N": 13.8, "size_of_hydrostatic_d_pC_per_N": 0.0, "largest_longitudinal_g_mV_m_per_N": 33.1, "largest_thickness_coupling_k2_percent": 2.0, "largest_shear_thickness_coupling_k2_percent": 5.2, "largest_clamped_film_e31f_C_per_m2": 1.06, "largest_harvesting_figure_GPa": 4.8, "e_C_per_m2": {"e14": -0.91}, "d_pC_per_N": {"d14": -13.8}, "elastic_constants_GPa": {"C11": 230, "C12": 118, "C44": 66.3}}, "structure": {"cell": {"a": 6.105}, "sites": [["Ti", "4a", 0, 0, 0], ["Rh", "4c", 0.25, 0.25, 0.25], ["Sb", "4b", 0.5, 0.5, 0.5]], "relaxed_in": "r²SCAN", "starting_structure": "a calculated one from the Materials Cloud three-dimensional crystals database, as copied in the data set Massive Atomic Diversity"}, "ground_state": {"method": "r²SCAN", "program": "dft", "energy_above_hull_meV_per_atom": 0, "magnetic_order": "none"}, "notes_on_the_results": {"notes": ["The longitudinal e is largest in size along [111], at −1.05 C/m². Of that, −0.18 comes from the electrons with the atoms held, and −0.87 from the atoms' shifts, to which the vibration at 207 cm⁻¹ (55% Sb, 25% Rh and 21% Ti, by kinetic energy) gives −0.49.", "A plate's most nearly longitudinal thickness vibration has a coupling k² of up to 2.0%, with the plate's normal along [111]. Along it, the static permittivity with the cell held is 25.7, and the stiffness against stretching is 244 GPa. A shear thickness vibration's k² is up to 5.2%, with the normal along [110].", "In a film that its substrate holds in the plane, the transverse coefficient e₃₁,f, which is the charge on its faces for a stretch in the plane, is up to 1.06 C/m² in size, with the film's normal along (x, y, z) = (0.49, 0.49, 0.72). The harvesting figure e₃₁,f²/ε is up to 4.8 GPa, with the normal along (x, y, z) = (0.50, 0.50, 0.71), where the film's relative permittivity is 26.4.", "In size, the largest longitudinal d is 8.0 pC/N, along [111]. The largest voltage coefficient g of a plate with electrodes on its faces, which is d over the free crystal's permittivity, both along its normal, is 33.1 mV m/N, along [111]. The largest shear coefficient of any cut is 13.8 pC/N in size, with the field along [001], and the shear in the plane normal to the field. The crystal isn't polar, so an equal pressure on all sides gives no polarisation.", "The remaining notes are on the crystal's structure and ground state.", "Without spin–orbit coupling, a narrow gap in r²SCAN of a compound of Sb, Te, Hg or Tl can be too wide as well as too narrow."]}, "run_times": {"this_property": ["r²SCAN DFPT Γ-point phonons, permittivity and Born charges with their ground state (3 atoms, 7×7×7 k-mesh, 8×8×8 k-mesh for the field's response in a reduced basis): 67 s on 4 vCPUs (AMD EPYC).", "r²SCAN single point with Berry-phase polarisation, 3 runs (3 atoms, 8×8×8 k-mesh): 7 to 13 s each on 4 vCPUs (AMD EPYC), summing to 32 s.", "Together these used 6.6 vCPU-minutes."]}}